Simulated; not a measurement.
{"formula": "Ce3OsI3", "space_group": "P2_1/m", "property": "a calculation that gave no result", "of": {"calculation": "Bader's analysis"}, "method": {"name": "Bader's analysis, for the crystal as relaxed in r²SCAN+rVV10", "program": "dft"}, "notes": ["The remaining notes are on the crystal's structure and ground state.", "r²SCAN leaves the 4f electron of trivalent Ce at the Fermi level, which can make an insulator a metal. A partly filled 4f shell has several states in r²SCAN, and a calculation can end in one that is up to 0.1 eV per atom above the lowest.", "The ground state's band edges weren't searched for again with spin–orbit coupling, so its gap with that may be too wide. The ground state's two gaps alone don't show whether spin–orbit coupling has inverted the bands.", "Beside the open 4f shell of trivalent Ce, Eu or Yb, the gap in r²SCAN+rVV10 usually opens at the 4f levels, and was 4 to 8 times too narrow in our tests on five oxides.", "r²SCAN+rVV10 can choose the wrong magnetic order, or give one to a crystal that really has none."], "caution": "The crystal's structure or ground state is in some doubt; see the notes after the results.", "structure": {"cell": {"a": 9.199, "b": 4.311, "c": 12.33, "beta": 93.32}, "sites": [["Ce", "2e", 0.0959, 0.25, 0.394], ["Ce", "2e", 0.118, 0.25, 0.8355], ["Ce", "2e", 0.6845, 0.25, 0.3782], ["Os", "2e", 0.1128, 0.25, 0.6244], ["I", "2e", 0.1413, 0.25, 0.1189], ["I", "2e", 0.6081, 0.25, 0.6382], ["I", "2e", 0.6233, 0.25, 0.117]], "relaxed_in": "r²SCAN+rVV10", "starting_structure": "a guess, made by putting other elements into another crystal's structure, and relaxing or resizing it with learned potentials"}, "ground_state": {"method": "r²SCAN+rVV10", "program": "dft", "energy_above_hull_meV_per_atom": 0, "magnetic_order": "antiferromagnetic"}, "notes_on_the_results": {"notes": ["The DFT code has no result, since this run didn't finish.", "The remaining notes are on the crystal's structure and ground state.", "Learned potentials relaxed some other structures of this formula and put them higher, and DFT didn't calculate them, so one may still be lower.", "In its magnetic order, a distortion strains the crystal by up to 0.5% and shifts atoms by up to 0.04 Å, which is averaged out in the structure that is given."]}, "run_times": {"this_calculation": ["r²SCAN+rVV10 single point with Bader charges, with its SCF unconverged, 2 runs (28 atoms, 96 k-points, spin-polarised): 28 to 77 min each on 16 vCPUs (Intel Xeon).", "r²SCAN+rVV10 single point with Bader charges, out of memory (28 atoms, 96 k-points, spin-polarised): 4 s on 32 vCPUs (Intel Xeon).", "Together these used 28 vCPU-hours."]}}